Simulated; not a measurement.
{"formula": "MgCr5S8", "space_group": "I-4m2", "property": "phonon spectrum", "method": {"name": "harmonic phonons by finite displacements in r²SCAN", "program": "The DFT code for the forces and phonopy 4.13 for the interpolation, with our own scripts for the force constants and sums", "known_error": "In our tests of r²SCAN on magnetic insulators, mostly with a U, the highest optical frequency at Γ, without any longitudinal shift, was typically 1% from the measured one and at worst 35% (17 crystals), and the entropy, which lacks the spins' part, up to 22% too low (4)."}, "notes": ["The force constants are from frozen waves at 4 distinct wavevectors, on a superlattice that is at least 14 Å across.", "The sums over the modes are given whether or not the crystal survives to each temperature, and leave out anharmonicity, thermal expansion and the spins' part.", "An instability between the calculated wavevectors could be missed, as could a weak one to a uniform strain.", "The Debye temperature is that of a Debye spectrum with the same mean frequency, and can lie far from the usual one, which rests on the sound waves.", "The dispersion's lines are in the reciprocal axes of the conventional cell, and run from Γ up to the wave that doubles the primitive cell. A point with * is interpolated, which is least sure for the lowest branches, and can make a real mode imaginary. Without the LO–TO splitting, its longitudinal modes may be too low at ζ = 0, and any interpolated point is less sure.", "Wavevectors q are in the reciprocal axes of the conventional cell.", "The remaining notes are on the crystal's structure and ground state.", "r²SCAN can choose the wrong magnetic order, or give one to a crystal that really has none."], "caution": "Some of these results are doubtful; see the notes after them.", "values": {"has_imaginary_modes": false, "highest_frequency_cm-1": 414, "optical_frequencies_at_gamma_cm-1": [107, 129, 136, 136, 152, 152, 158, 175, 175, 203, 207, 228, 228, 239, 247, 248, 255, 280, 280, 288, 289, 289, 290, 290, 298, 301, 301, 314, 314, 317, 317, 345, 345, 345, 351, 377, 382, 396, 396], "frequencies_at_zone_boundary_cm-1": {"q = (1/2, 0, 1/2)": [60, 76, 96, 111, 124, 127, 155, 159, 161, 171, 174, 181, 197, 211, 219, 238, 240, 246, 250, 252, 264, 274, 275, 278, 282, 283, 291, 294, 303, 304, 306, 314, 321, 321, 339, 339, 353, 362, 375, 382, 392, 408], "q = (1/2, 1/2, 0)": [70, 88, 102, 102, 141, 149, 161, 162, 164, 175, 177, 181, 187, 212, 224, 225, 231, 233, 246, 247, 261, 273, 275, 278, 281, 283, 292, 300, 305, 307, 311, 317, 323, 327, 337, 337, 346, 359, 366, 370, 394, 414], "q = (0, 0, 1)": [94, 94, 109, 109, 118, 151, 158, 162, 162, 167, 173, 173, 177, 194, 238, 238, 239, 244, 250, 250, 255, 266, 266, 286, 287, 290, 290, 291, 298, 298, 318, 318, 320, 333, 342, 343, 343, 358, 363, 392, 392, 394]}, "dispersion_cm-1": {"(ζ, 0, 0)": {"ζ = 0": [0, 0, 0, 107, 129, 136, 136, 152, 152, 158, 175, 175, 203, 207, 228, 228, 239, 247, 248, 255, 280, 280, 288, 289, 289, 290, 290, 298, 301, 301, 314, 314, 317, 317, 345, 345, 345, 351, 377, 382, 396, 396], "ζ = 1/2*": [69, 76, 96, 115, 125, 132, 146, 152, 153, 166, 169, 186, 205, 222, 223, 229, 239, 244, 246, 248, 253, 276, 278, 279, 282, 290, 296, 296, 298, 303, 312, 315, 320, 325, 338, 339, 349, 360, 375, 377, 393, 408], "ζ = 1": [94, 94, 109, 109, 118, 151, 158, 162, 162, 167, 173, 173, 177, 194, 238, 238, 239, 244, 250, 250, 255, 266, 266, 286, 287, 290, 290, 291, 298, 298, 318, 318, 320, 333, 342, 343, 343, 358, 363, 392, 392, 394]}, "(ζ, ζ, 0)": {"ζ = 0": [0, 0, 0, 107, 129, 136, 136, 152, 152, 158, 175, 175, 203, 207, 228, 228, 239, 247, 248, 255, 280, 280, 288, 289, 289, 290, 290, 298, 301, 301, 314, 314, 317, 317, 345, 345, 345, 351, 377, 382, 396, 396], "ζ = 1/4*": [49, 56, 98, 100, 123, 137, 146, 150, 153, 170, 174, 177, 191, 222, 222, 238, 243, 245, 247, 257, 258, 268, 271, 275, 290, 292, 293, 300, 301, 307, 314, 315, 316, 325, 335, 341, 351, 357, 374, 374, 395, 407], "ζ = 1/2": [70, 88, 102, 102, 141, 149, 161, 162, 164, 175, 177, 181, 187, 212, 224, 225, 231, 233, 246, 247, 261, 273, 275, 278, 281, 283, 292, 300, 305, 307, 311, 317, 323, 327, 337, 337, 346, 359, 366, 370, 394, 414]}, "(0, 0, ζ)": {"ζ = 0": [0, 0, 0, 107, 129, 136, 136, 152, 152, 158, 175, 175, 203, 207, 228, 228, 239, 247, 248, 255, 280, 280, 288, 289, 289, 290, 290, 298, 301, 301, 314, 314, 317, 317, 345, 345, 345, 351, 377, 382, 396, 396], "ζ = 1/2*": [59, 59, 86, 117, 126, 126, 146, 157, 157, 163, 174, 174, 194, 203, 239, 239, 245, 247, 249, 257, 261, 261, 269, 289, 289, 289, 290, 295, 301, 301, 303, 323, 323, 325, 345, 345, 345, 356, 374, 388, 394, 394], "ζ = 1": [94, 94, 109, 109, 118, 151, 158, 162, 162, 167, 173, 173, 177, 194, 238, 238, 239, 244, 250, 250, 255, 266, 266, 286, 287, 290, 290, 291, 298, 298, 318, 318, 320, 333, 342, 343, 343, 358, 363, 392, 392, 394]}}, "density_of_states": {"bin_width_cm-1": 25, "percent_of_modes": [0, 1, 2, 3, 4, 7, 9, 5, 5, 11, 8, 14, 12, 8, 6, 5, 2]}, "mean_frequency_cm-1": 250, "mean_frequency_by_element_cm-1": {"Mg": 267, "Cr": 222, "S": 266}, "debye_temperature_of_the_mean_frequency_K": 480, "widest_gap_cm-1": 0, "zero_point_energy_meV_per_atom": 46.5, "vibrational_free_energy_meV_per_atom": {"50 K": 46, "100 K": 45, "200 K": 34, "298 K": 13, "600 K": -90, "1000 K": -285}, "vibrational_entropy_J_per_K_mol_atoms": {"50 K": 1.2, "100 K": 5.5, "200 K": 15.8, "298 K": 24.0, "600 K": 40.2, "1000 K": 52.7}, "isochoric_heat_capacity_J_per_K_mol_atoms": {"50 K": 3.0, "100 K": 10.2, "200 K": 18.9, "298 K": 21.9, "600 K": 24.1, "1000 K": 24.6}, "isochoric_specific_heat_at_298_K_J_per_g_K": 0.566, "mean_on_site_force_constant_N_per_m": {"Mg": 116, "Cr": 175, "S": 147}, "rms_displacement_along_one_axis_at_298_K_Å": {"Mg": 0.093, "Cr": 0.082, "S": 0.084}, "rms_displacement_along_one_axis_at_0_K_Å": {"Mg": 0.056, "Cr": 0.043, "S": 0.049}, "rms_displacement_by_axis_at_298_K_Å": {"Mg": {"c": 0.103, "perpendicular to c": 0.089}, "Cr": {"c": 0.091, "perpendicular to c": 0.078}, "S": {"c": 0.086, "perpendicular to c": 0.082}}}, "structure": {"cell": {"a": 7.321, "c": 9.638}, "sites": [["Mg", "2a", 0, 0, 0], ["Cr", "2c", 0, 0.5, 0.25], ["Cr", "8i", 0.2509, 0, 0.3752], ["S", "8i", 0.2178, 0, 0.6279], ["S", "8i", 0.2825, 0, 0.1286]], "relaxed_in": "r²SCAN", "starting_structure": "a calculated one from the Alexandria database"}, "ground_state": {"method": "r²SCAN", "program": "dft", "energy_above_hull_meV_per_atom": 19, "magnetic_order": "ferromagnetic"}, "notes_on_the_results": {"notes": ["With so small a gap the electrons are smeared by 0.15 eV, as a metal's are, which can put some of them across it.", "The band gap in r²SCAN is too small for Born charges, so the LO–TO splitting is left out near Γ, and the top of each band of modes may be too low. So may the highest frequency, and any gap between the bands may be too wide or not be real.", "The zone's boundary is listed only where a wave doubles the cell. The softest mode there has 53% of its kinetic energy on Cr and 45% on S.", "The spectrum has no gap wider than 6 cm⁻¹.", "The forces are those of its calculated ferromagnetic order at 0 K.", "The remaining notes are on the crystal's structure and ground state.", "The crystal's relaxation began in space group F-43m with 14 atoms in the primitive cell, and didn't keep that symmetry.", "The gap depends on the magnetic order: on the k-points of the final runs in r²SCAN, an order with opposed spins at +7.7 meV per Cr has a gap about 0.4 eV wider than the given order's.", "Calculated moments can open a gap as narrow as this crystal's in one that is really a metal, as r²SCAN's do in TaSe₂, though a real gap may also be wider."]}, "run_times": {"this_property": ["r²SCAN single point (14 atoms, 6×6×6 k-mesh, spin-polarised): 48 s on 4 vCPUs (AMD EPYC).", "r²SCAN single point, 60 runs (spin-polarised): from 30 s (14 atoms, 6×6×6 k-mesh) to 2.7 min (28 atoms, 108 k-points) on 16 vCPUs (AMD EPYC), summing to 89 min.", "phonopy, phonon spectrum and thermal properties from given force constants (14 atoms): 2 s on 4 vCPUs (Intel Xeon).", "phonopy, phonon density of states from given force constants (14 atoms): 2 s on 4 vCPUs (Intel Xeon).", "phonopy, phonon dispersion from given force constants (14 atoms): 1 s on 4 vCPUs (Intel Xeon).", "Together these used 24 vCPU-hours."]}}